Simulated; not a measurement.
{"formula": "Ag2ZnSiSe4", "space_group": "I-4", "property": "doping limits", "method": {"name": "r²SCAN supercells of the charged native defects, at one k-point, corrected for their size, and set against HSE06's band edges", "program": "VASP 6.6.1, with our DFT code for the band edges and the permittivity, and pydefect 0.10.1 for the correction", "known_error": "Where two crystals' limits differed by 0.75 eV or more, the one with the lower value had reached the higher measured carrier density in 26 of 26 p-type pairs, mostly against three oxides, and 36 of 47 n-type ones, and in wide gaps the limits can be too hopeful by 0.7 eV or more."}, "notes": ["The limits are from vacancies of Ag, Zn, Si and Se; the vacancy of a whole SiSe₄ ion; interstitial Ag, Zn, Si and Se; the antisites Se on Ag, Se on Zn, Se on Si, Ag on Se, Zn on Se, Zn on Ag, Si on Ag, Si on Zn, Ag on Zn, Zn on Si and Si on Se. Net charges are in brackets, with any spin. With its electrons paired, each is taken at its usual charges, or, if it has none, at growing charges of both signs, up to one that is too great for it, and beyond 4 only as far as its ions' full charges lead. Unpaired electrons are tried where one of those states has a level for them. A listed state needn't be the defect's stable one anywhere in the gap, and at a high charge may include carriers that the host traps beside it. No molecular ion was calculated as an interstitial. The supercell has 48 atoms, and its images lie 10.9 Å apart. There, at one mean-value k-point, away from Γ, VASP relaxed 70 defect structures with PBEsol, and then, with r²SCAN, each defect's best at each charge that it held. A relaxation stops, often at its first step in the second functional, once it is predicted to gain under 4 meV more in the first or 8 meV in the second, and that gain is counted. One that runs out of steps may have up to 50 meV left. The size correction (after Kumagai and Oba) uses a static permittivity of 9.5 to 10.0 by axis.", "A limit is the Fermi level at which the first of these native defects costs nothing, and says nothing of whether a dopant dissolves or is shallow.", "The remaining notes are on the crystal's structure and ground state.", "r²SCAN puts Cu's and Ag's filled d levels too high, so such a compound's gap is typically 0.6 to 1.1 eV too narrow, and can close."], "values": {"host_band_gap_eV": 1.97, "p_type_limit_above_valence_band_eV": 0.22, "n_type_limit_below_conduction_band_eV": 0.75, "growth_for_these_limits": "the best for each doping"}, "structure": {"cell": {"a": 5.981, "c": 10.79}, "sites": [["Ag", "2a", 0, 0, 0], ["Ag", "2c", 0, 0.5, 0.25], ["Zn", "2b", 0, 0, 0.5], ["Si", "2d", 0, 0.5, 0.75], ["Se", "8g", 0.2096, 0.2645, 0.6295]], "relaxed_in": "r²SCAN", "starting_structure": "a calculated one, made by putting other elements into a structure from the Materials Project or the Crystallography Open Database and relaxing it with the learned potential PET-OMat"}, "ground_state": {"method": "r²SCAN", "program": "our DFT code", "energy_above_hull_meV_per_atom": 6, "magnetic_order": "none"}, "notes_on_the_results": {"notes": ["Aligned by the mean electrostatic potential, HSE06's valence-band top lies 0.38 eV below r²SCAN's, and its conduction-band bottom 0.21 eV above r²SCAN's, whose gap is 1.38 eV with the supercell's settings. The chemical potentials are bounded by the crystal's competing phases, calculated in our DFT code with r²SCAN at 0 K. Any lower form of its own formula is ignored. These energies put the crystal 6 meV per atom above its competing phases of other formulas, which is within the functional's error, so it is taken as level with them, which narrows the chemical potentials' range or fixes them.", "p-type limit: 0.22 eV, counted from the valence-band top into the gap. With the Fermi level there, Zn on Ag (+) costs nothing. By HSE06's edges that is too near the edge to tell whether p-type doping is hindered. This is with chemical potentials, counted from the elements at 0 K, of −0.27 eV for Ag, −1.70 eV for Zn, −1.58 eV for Si and 0.00 eV for Se, in equilibrium with elemental Se, solid ZnSe from the Materials Project, solid Ag₈SiSe₆ from Alexandria and solid SiSe₂ (structure by analogy). The limit depends on how stable solid Ag₈SiSe₆ and solid SiSe₂ really are, for which only a predicted structure was used.", "In that growth, with the Fermi level at the valence-band top, the formation energies, in the order in which the donors would pin it, are −0.22 eV for Zn on Ag (+), 0.10 eV for Si on Zn (2+), 0.27 eV for interstitial Ag (+), 1.32 eV for Si on Ag (3+), 0.95 eV for Se on Zn (2+), 0.56 eV for Se on Ag (+), 1.19 eV for interstitial Zn (2+), 1.19 eV for the Se vacancy (2+), 3.22 eV for the SiSe₄ vacancy (4+), 3.63 eV for Zn on Se (4+), 0.92 eV for Se on Zn (+, spin 1/2), 1.94 eV for Si on Ag (2+, spin 1/2), 3.17 eV for Ag on Se (3+), 1.11 eV for Se on Si (+, spin 1/2), 2.40 eV for interstitial Si (2+), 3.61 eV for Zn on Se (3+, spin 1/2), 2.65 eV for Ag on Se (2+, spin 1/2), 1.49 eV for Si on Zn (+, spin 1/2), 2.99 eV for Zn on Se (2+), 2.01 eV for Ag on Se (+), 2.10 eV for the Se vacancy (+, spin 1/2), 2.17 eV for interstitial Zn (+, spin 1/2), 3.26 eV for interstitial Si (+, spin 1/2) and 3.63 eV for Zn on Se (+, spin 1/2). Where a defect costs more at a greater charge, by these energies it never takes that charge with the Fermi level in the gap. Zn on Ag (+) has 4 Se at 2.50 Å, where Ag had 4 Se at 2.64 Å.", "n-type limit: 0.75 eV, counted from the conduction-band bottom into the gap. With the Fermi level there, the Ag vacancy (−) costs nothing. This is with chemical potentials, counted from the elements at 0 K, of 0.00 eV for Ag, −1.16 eV for Zn, −0.50 eV for Si and −0.54 eV for Se, in equilibrium with elemental Ag, solid ZnSe from the Materials Project, solid Ag₈SiSe₆ from Alexandria and solid SiSe₂ (structure by analogy).", "In that growth, with the Fermi level at the conduction-band bottom, the formation energies, in the order in which the acceptors would pin it, are −0.75 eV for the Ag vacancy (−), −0.57 eV for Ag on Zn (−), −0.99 eV for the Zn vacancy (2−), −0.34 eV for Zn on Si (2−), 1.72 eV for the Si vacancy (4−), 0.47 eV for the Zn vacancy (−, spin 1/2), 1.58 eV for the Si vacancy (3−, spin 1/2), 0.54 eV for Zn on Si (−, spin 1/2), 1.50 eV for the Se vacancy (2−), 1.89 eV for interstitial Se (2−), 2.30 eV for Si on Se (2−), 3.48 eV for Ag on Se (3−), 4.34 eV for Zn on Se (3−, spin 1/2), 5.92 eV for Zn on Se (4−), 1.58 eV for the Se vacancy (−, spin 1/2), 3.77 eV for Zn on Se (2−), 2.02 eV for Si on Se (−, spin 1/2), 2.09 eV for Ag on Se (−), 2.25 eV for interstitial Se (−, spin 1/2) and 3.32 eV for Zn on Se (−, spin 1/2). Where a defect costs more at a greater charge, by these energies it never takes that charge with the Fermi level in the gap. Around the Ag vacancy (−), its 4 nearest Se (at first 2.69 Å away) move about 0.15 Å inwards.", "Interstitial Si (4+), interstitial Si (3+), Se on Ag (3+), Se on Ag (2+), Se on Zn (4+), Se on Zn (3+) and Se on Si (2+) are left out, since each doesn't hold that charge here, and takes electrons from the valence band or from distant atoms. Ag on Se (2−) is left out, since it doesn't hold that charge here, and gives electrons to the conduction band or to distant atoms. Whether a defect holds a charge was tested only in PBEsol or r²SCAN, so a state that is left out might be held with the Fermi level between r²SCAN's band edge and HSE06's. The p-type limit lies beyond r²SCAN's own band edge, so such a state could pin the Fermi level sooner. A hole or an electron in a wide orbital that is made of a band's own states is taken to move with that band's edge from r²SCAN to HSE06. The formation energies above include that change, which is 0.77 eV for Ag on Se (3+), 0.38 eV for Ag on Se (2+, spin 1/2), 0.38 eV for Zn on Se (3+, spin 1/2), 0.38 eV for the Zn vacancy (−, spin 1/2) and 0.42 eV for Zn on Se (4−)."]}, "run_times": {"this_property": ["Our DFT code, r²SCAN single point (8 atoms, 4×4×4 k-mesh): 10 s on 4 vCPUs (AMD EPYC).", "Our DFT code, HSE06 single point with band energies (8 atoms, 75 k-points, bands at 2 k-points): 57 s on 16 vCPUs (AMD EPYC).", "Our DFT code, r²SCAN single point with band energies (8 atoms, 5×5×5 k-mesh, bands at 4 k-points): 11 s on 4 vCPUs (AMD EPYC).", "Our DFT code, r²SCAN DFPT Γ-point phonons, permittivity and Born charges with their ground state (8 atoms, 128 k-points, further k-points of its own for the field's response): 70 s on 16 vCPUs (AMD EPYC).", "pydefect, finite-size charge corrections, 114 runs: 1 to 3 s each on 4 vCPUs, summing to 3.8 min.", "Its runs, timed or not, include those on the perfect crystal, and any on an element, but not those behind its hull of competing phases."]}}